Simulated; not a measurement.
{"pair": "Rh–Hg", "atomic_numbers": [45, 80], "series": ["Short-range repulsion between Rh and another atom", "Short-range repulsion between Hg and another atom"], "about": "The energy of two neutral atoms as they're pushed together, over that of the separate atoms in the same method. It sets how an ion scatters and slows in plasma etching, sputtering and implantation. Each value is that of the lowest electronic state found with the nuclei at rest. A real collision can be too fast to stay in that state, and can eject electrons, and in a solid the neighbours change the last few eV.", "method": "All-electron calculations in PySCF, spin-unrestricted, with scalar relativity (spin-free X2C), Gaussian nuclei, density fitting and no spin–orbit coupling. The basis is Dyall's uncontracted all-electron triple-zeta one, to which we added even-tempered diffuse functions, and d and f functions in its gaps. It has no counterpoise correction. Of the functionals, r²SCAN is the main one, and only ωB97M-V has a term for dispersion.", "search": "At each distance r²SCAN searched the spins and the numbers of filled σ, π, δ and φ orbitals, in the like double-zeta basis, with real orbitals and the symmetry C2v. It moved one electron at a time, tried the neighbouring distances' configurations and orbitals, and tried opposite spins on the two atoms. The other methods ranked up to twelve of its configurations within 2 eV of its lowest, in that basis. Its own lowest few and each of theirs were then run in the triple-zeta basis, where each method gives its lowest. They all start from r²SCAN's orbitals, so they can miss a state that it puts higher or lacks, as where Hartree–Fock would part the two spins further, or slide into another of the same symmetry. No solution's stability was tested, so one may be a saddle point, and too high. For each free atom, up to eight within 2 eV were run in every method. A d-block atom was also run from every high-spin filling of its s and d orbitals, and of their hybrids. Under about 100 eV, Hartree–Fock then made a like search of its own for the pair, and gives the lower of its two results. MP2 and CCSD(T) weren't run on that search's states.", "correlated_methods": "CCSD(T) is unrestricted MP2 in the triple-zeta basis, plus the difference between CCSD(T) and MP2 in the double-zeta one, without its highest empty orbitals. For the pair it's the lowest over the configurations that are lowest in r²SCAN, ωB97M-V or MP2. A run with an amplitude over 0.6 has broken down, and isn't counted, for the pair or for an atom. CCSD(T) also needs the same Hartree–Fock determinant in both bases. So under 100 eV it isn't given where a jump in the difference between their MP2 correlation energies suggests otherwise, as at about 0.2% of points. MP2 and CCSD(T) correlate the outer 21 of the 125 electrons, and are given only at distances where a gap still lies between those and the rest. In MP2 tests of four heavy pairs that freeze shallow shells, that raised the repulsion by up to 4% at 20 to 110 eV, and by up to 16% at a few eV.", "formulas": "ZBL, Kr–C and Molière aren't calculations of this pair. They're the general screened Coulomb formulas that simulators of sputtering and implantation use, with the last two on Firsov's screening length, as in SDTrimSP's manual (Mutzke et al., report IPP 2019-02).", "numerical_checks": "A sample of 89 pairs was searched again, about twice as widely. Atoms with open d shells are the hardest to search, and there is one such atom in 39 of those pairs, and two in 14. Of the sample's 1845 distances, the second search was over 0.05 eV lower at 5 (at worst by 0.08 eV, for Mg–La at 2.2 Å, or 4% of its energy of 2.11 eV), and the first at 4 (at worst by 0.12 eV, for Br–Zr at 2 Å, or 7.1% of its energy of -1.67 eV). At 24 test geometries of 12 pairs, a much finer grid, exact integrals on the same density, and dropping fewer nearly dependent functions each moved r²SCAN's repulsion by at most 0.004 eV, and at most 0.7%.", "lab_check": "This sort of pair hasn't been checked against measurements, which we have only for pairs of noble gases. Pairs of noble gases missed our check against 26 curves of 14 pairs, which were fitted to the scattering of fast beams between 1954 and 1974, and mostly come from one review (Leonas, Sov. Phys. Usp. 15, 266 (1973)). At the middles of those curves, from 0.4 to 78 eV, r²SCAN's closest approach is off by a mean 5.4% (the mark was 5%, the signed mean is +3.7% and the worst 13%), CCSD(T)'s by 5.4% and the ZBL formula's by 9.7%. In its changes between pairs, of a mean 0.61 Å, r²SCAN is off by 21% (the mark was a third), with the right sign in 219 of the 222 over 0.1 Å.", "free_atoms_in_r²SCAN": {"Rh": {"spin": 3, "highest_filled_level_eV": -4.94, "spin_in_other_methods": {"LDA": 1}}, "Hg": {"spin": 0, "highest_filled_level_eV": -7.01}}, "energies_eV": [{"distance_Å": 0.4, "r²SCAN": 8073.2, "LDA": 8050.6, "PBE0": 8067.5, "ωB97M-V": 8072.3, "Hartree–Fock": 8084.8, "MP2": 8081.2, "CCSD(T)": 8081.8, "ZBL": 8762.0, "Kr–C": 7650.8, "Molière": 9250.1}, {"distance_Å": 0.45, "r²SCAN": 5619.9, "LDA": 5602.8, "PBE0": 5615.9, "ωB97M-V": 5619.3, "Hartree–Fock": 5627.3, "ZBL": 6176.5, "Kr–C": 5326.0, "Molière": 6691.0}, {"distance_Å": 0.5, "r²SCAN": 4025.6, "LDA": 4011.2, "PBE0": 4022.5, "ωB97M-V": 4025.2, "Hartree–Fock": 4032.4, "ZBL": 4454.0, "Kr–C": 3791.9, "Molière": 4913.1}, {"distance_Å": 0.6, "r²SCAN": 2218.3, "LDA": 2207.4, "PBE0": 2216.1, "ωB97M-V": 2218.1, "Hartree–Fock": 2224.1, "ZBL": 2441.6, "Kr–C": 2026.9, "Molière": 2735.2}, {"distance_Å": 0.7, "r²SCAN": 1280.3, "LDA": 1271.7, "PBE0": 1278.8, "ωB97M-V": 1280.3, "Hartree–Fock": 1285.9, "ZBL": 1411.0, "Kr–C": 1142.5, "Molière": 1569.2}, {"distance_Å": 0.8, "r²SCAN": 751.6, "LDA": 745.2, "PBE0": 750.5, "ωB97M-V": 751.7, "Hartree–Fock": 755.7, "ZBL": 848.4, "Kr–C": 668.7, "Molière": 919.5}, {"distance_Å": 0.9, "r²SCAN": 454.5, "LDA": 449.6, "PBE0": 453.8, "ωB97M-V": 454.5, "Hartree–Fock": 457.6, "ZBL": 526.4, "Kr–C": 402.1, "Molière": 547.5}, {"distance_Å": 1.0, "r²SCAN": 284.9, "LDA": 280.8, "PBE0": 284.4, "ωB97M-V": 284.9, "Hartree–Fock": 287.7, "MP2": 286.1, "CCSD(T)": 286.5, "ZBL": 335.5, "Kr–C": 246.6, "Molière": 330.1}, {"distance_Å": 1.1, "r²SCAN": 183.6, "LDA": 180.5, "PBE0": 183.6, "ωB97M-V": 184.1, "Hartree–Fock": 186.5, "MP2": 184.7, "CCSD(T)": 185.4, "ZBL": 218.9, "Kr–C": 153.5, "Molière": 201.0}, {"distance_Å": 1.2, "r²SCAN": 119.6, "LDA": 116.9, "PBE0": 119.8, "ωB97M-V": 120.2, "Hartree–Fock": 122.7, "MP2": 120.4, "CCSD(T)": 121.3, "ZBL": 145.9, "Kr–C": 96.58, "Molière": 123.4}, {"distance_Å": 1.3, "r²SCAN": 78.33, "LDA": 75.55, "PBE0": 78.59, "ωB97M-V": 78.93, "Hartree–Fock": 82.63, "MP2": 79.13, "CCSD(T)": 79.89, "ZBL": 99.07, "Kr–C": 61.32, "Molière": 76.31}, {"distance_Å": 1.4, "r²SCAN": 51.17, "LDA": 48.55, "PBE0": 51.5, "ωB97M-V": 51.82, "Hartree–Fock": 56.01, "MP2": 51.19, "CCSD(T)": 52.34, "ZBL": 68.46, "Kr–C": 39.2, "Molière": 47.47}, {"distance_Å": 1.5, "r²SCAN": 33.3, "LDA": 30.91, "PBE0": 33.68, "ωB97M-V": 33.92, "Hartree–Fock": 38.17, "MP2": 33.11, "CCSD(T)": 34.27, "ZBL": 48.05, "Kr–C": 25.21, "Molière": 29.68}, {"distance_Å": 1.6, "r²SCAN": 21.49, "LDA": 19.32, "PBE0": 21.85, "ωB97M-V": 21.99, "Hartree–Fock": 26.07, "MP2": 21.02, "CCSD(T)": 22.24, "ZBL": 34.21, "Kr–C": 16.29, "Molière": 18.64}, {"distance_Å": 1.8, "r²SCAN": 8.479, "LDA": 6.686, "PBE0": 8.743, "ωB97M-V": 8.691, "Hartree–Fock": 12.12, "MP2": 8.043, "CCSD(T)": 8.946, "ZBL": 17.96, "Kr–C": 6.888, "Molière": 7.434}, {"distance_Å": 2.0, "r²SCAN": 2.899, "LDA": 1.385, "PBE0": 3.068, "ωB97M-V": 2.885, "Hartree–Fock": 5.307, "MP2": 2.425, "CCSD(T)": 3.122, "ZBL": 9.804, "Kr–C": 2.949, "Molière": 3.002}, {"distance_Å": 2.2, "r²SCAN": 0.488, "LDA": -0.688, "PBE0": 0.609, "ωB97M-V": 0.347, "Hartree–Fock": 2.237, "MP2": 0.066, "CCSD(T)": 0.615, "ZBL": 5.507, "Kr–C": 1.276, "Molière": 1.225}, {"distance_Å": 2.4, "r²SCAN": -0.337, "LDA": -1.345, "PBE0": -0.248, "ωB97M-V": -0.558, "Hartree–Fock": 0.894, "MP2": -0.663, "CCSD(T)": -0.23, "ZBL": 3.16, "Kr–C": 0.556, "Molière": 0.504}, {"distance_Å": 2.6, "r²SCAN": -0.528, "LDA": -1.357, "PBE0": -0.425, "ωB97M-V": -0.759, "Hartree–Fock": 0.335, "MP2": -0.747, "CCSD(T)": -0.386, "ZBL": 1.843, "Kr–C": 0.244, "Molière": 0.209}], "closest_approach": {"about": "The turning point of a head-on collision with that energy in the centre-of-mass frame, by interpolating each method's energies.", "values": [{"energy_eV": 1, "distance_Å": {"r²SCAN": 2.136, "LDA": 2.026, "PBE0": 2.151, "ωB97M-V": 2.126, "Hartree–Fock": 2.376, "MP2": 2.094, "CCSD(T)": 2.152, "ZBL": 2.832, "Kr–C": 2.259, "Molière": 2.245}, "formulas'_errors_in_%_of_r²SCAN's_distance": {"ZBL": 32.6, "Kr–C": 5.7, "Molière": 5.1}, "of_the_methods_but_Hartree–Fock": {"spread_in_%_of_r²SCAN's_distance": 5.9, "against_ZBL": "all stop the atoms closer together"}}, {"energy_eV": 3, "distance_Å": {"r²SCAN": 1.994, "LDA": 1.917, "PBE0": 2.004, "ωB97M-V": 1.994, "Hartree–Fock": 2.133, "MP2": 1.97, "CCSD(T)": 2.007, "ZBL": 2.419, "Kr–C": 1.996, "Molière": 2.0}, "formulas'_errors_in_%_of_r²SCAN's_distance": {"ZBL": 21.3, "Kr–C": 0.1, "Molière": 0.3}, "of_the_methods_but_Hartree–Fock": {"spread_in_%_of_r²SCAN's_distance": 4.5, "against_ZBL": "all stop the atoms closer together"}}, {"energy_eV": 10, "distance_Å": {"r²SCAN": 1.766, "LDA": 1.729, "PBE0": 1.772, "ωB97M-V": 1.771, "Hartree–Fock": 1.848, "MP2": 1.757, "CCSD(T)": 1.777, "ZBL": 1.993, "Kr–C": 1.713, "Molière": 1.735}, "formulas'_errors_in_%_of_r²SCAN's_distance": {"ZBL": 12.9, "Kr–C": -3.0, "Molière": -1.7}, "of_the_methods_but_Hartree–Fock": {"spread_in_%_of_r²SCAN's_distance": 2.7, "against_ZBL": "all stop the atoms closer together"}}, {"energy_eV": 30, "distance_Å": {"r²SCAN": 1.524, "LDA": 1.507, "PBE0": 1.527, "ωB97M-V": 1.529, "Hartree–Fock": 1.563, "MP2": 1.522, "CCSD(T)": 1.531, "ZBL": 1.64, "Kr–C": 1.46, "Molière": 1.498}, "formulas'_errors_in_%_of_r²SCAN's_distance": {"ZBL": 7.6, "Kr–C": -4.2, "Molière": -1.7}, "of_the_methods_but_Hartree–Fock": {"spread_in_%_of_r²SCAN's_distance": 1.6, "against_ZBL": "all stop the atoms closer together"}}, {"energy_eV": 100, "distance_Å": {"r²SCAN": 1.242, "LDA": 1.236, "PBE0": 1.243, "ωB97M-V": 1.244, "Hartree–Fock": 1.251, "MP2": 1.244, "CCSD(T)": 1.246, "ZBL": 1.298, "Kr–C": 1.192, "Molière": 1.244}, "formulas'_errors_in_%_of_r²SCAN's_distance": {"ZBL": 4.4, "Kr–C": -4.0, "Molière": 0.1}, "of_the_methods_but_Hartree–Fock": {"spread_in_%_of_r²SCAN's_distance": 0.8, "against_ZBL": "all stop the atoms closer together"}}, {"energy_eV": 300, "distance_Å": {"r²SCAN": 0.989, "LDA": 0.986, "PBE0": 0.988, "ωB97M-V": 0.989, "Hartree–Fock": 0.991, "ZBL": 1.026, "Kr–C": 0.959, "Molière": 1.019}, "formulas'_errors_in_%_of_r²SCAN's_distance": {"ZBL": 3.8, "Kr–C": -2.9, "Molière": 3.1}, "of_the_methods_but_Hartree–Fock": {"spread_in_%_of_r²SCAN's_distance": 0.3, "against_ZBL": "all stop the atoms closer together"}}, {"energy_eV": 1000, "distance_Å": {"r²SCAN": 0.746, "LDA": 0.744, "PBE0": 0.746, "ωB97M-V": 0.746, "Hartree–Fock": 0.747, "ZBL": 0.767, "Kr–C": 0.724, "Molière": 0.784}, "formulas'_errors_in_%_of_r²SCAN's_distance": {"ZBL": 2.8, "Kr–C": -2.9, "Molière": 5.1}, "of_the_methods_but_Hartree–Fock": {"spread_in_%_of_r²SCAN's_distance": 0.2, "against_ZBL": "all stop the atoms closer together"}}, {"energy_eV": 3000, "distance_Å": {"r²SCAN": 0.548, "LDA": 0.547, "PBE0": 0.548, "ωB97M-V": 0.548, "Hartree–Fock": 0.548, "ZBL": 0.565, "Kr–C": 0.536, "Molière": 0.584}, "formulas'_errors_in_%_of_r²SCAN's_distance": {"ZBL": 3.1, "Kr–C": -2.1, "Molière": 6.6}, "of_the_methods_but_Hartree–Fock": {"spread_in_%_of_r²SCAN's_distance": 0.1, "against_ZBL": "all stop the atoms closer together"}}]}, "momentum_transfer_cross_section": {"about": "The classical scattering integral of 1 − cos θ over the impact area, at that energy in the centre-of-mass frame, by our own quadrature. A calculated curve counts only where it's positive, so the pair's attraction is left out. The nuclear stopping is the energy that the moving atom loses to one at rest, integrated over the impact area, and so is that area times half its loss in a head-on collision. It's for the elements' mean masses, and leaves out electronic stopping.", "values": [{"energy_eV": 100, "area_Å²": {"r²SCAN": 5.53, "LDA": 5.46, "PBE0": 5.54, "ωB97M-V": 5.55, "Hartree–Fock": 5.66, "MP2": 5.54, "CCSD(T)": 5.57, "ZBL": 6.07, "Kr–C": 5.04, "Molière": 5.42}, "formulas'_errors_in_%_of_r²SCAN's_area": {"ZBL": 9.8, "Kr–C": -8.8, "Molière": -2.0}, "nuclear_stopping": {"Rh on Hg": {"energy_in_the_laboratory_eV": 151, "eV_Å²": {"r²SCAN": 375.0, "ZBL": 412.0}}, "Hg on Rh": {"energy_in_the_laboratory_eV": 295, "eV_Å²": {"r²SCAN": 731.0, "ZBL": 802.0}}}}, {"energy_eV": 300, "area_Å²": {"r²SCAN": 3.6, "LDA": 3.58, "PBE0": 3.6, "ωB97M-V": 3.6, "Hartree–Fock": 3.61, "ZBL": 3.86, "Kr–C": 3.35, "Molière": 3.72}, "formulas'_errors_in_%_of_r²SCAN's_area": {"ZBL": 7.2, "Kr–C": -7.0, "Molière": 3.4}, "nuclear_stopping": {"Rh on Hg": {"energy_in_the_laboratory_eV": 454, "eV_Å²": {"r²SCAN": 732.0, "ZBL": 785.0}}, "Hg on Rh": {"energy_in_the_laboratory_eV": 885, "eV_Å²": {"r²SCAN": 1430.0, "ZBL": 1530.0}}}}, {"energy_eV": 1000, "area_Å²": {"r²SCAN": 2.09, "LDA": 2.08, "PBE0": 2.08, "ωB97M-V": 2.09, "Hartree–Fock": 2.09, "ZBL": 2.22, "Kr–C": 1.97, "Molière": 2.28}, "formulas'_errors_in_%_of_r²SCAN's_area": {"ZBL": 6.3, "Kr–C": -5.5, "Molière": 9.4}, "nuclear_stopping": {"Rh on Hg": {"energy_in_the_laboratory_eV": 1513, "eV_Å²": {"r²SCAN": 1420.0, "ZBL": 1500.0}}, "Hg on Rh": {"energy_in_the_laboratory_eV": 2949, "eV_Å²": {"r²SCAN": 2760.0, "ZBL": 2930.0}}}}, {"energy_eV": 3000, "area_Å²": {"r²SCAN": 1.18, "LDA": 1.18, "PBE0": 1.18, "ωB97M-V": 1.18, "Hartree–Fock": 1.18, "ZBL": 1.25, "Kr–C": 1.12, "Molière": 1.33}, "formulas'_errors_in_%_of_r²SCAN's_area": {"ZBL": 5.5, "Kr–C": -5.1, "Molière": 12.5}, "nuclear_stopping": {"Rh on Hg": {"energy_in_the_laboratory_eV": 4539, "eV_Å²": {"r²SCAN": 2400.0, "ZBL": 2530.0}}, "Hg on Rh": {"energy_in_the_laboratory_eV": 8848, "eV_Å²": {"r²SCAN": 4680.0, "ZBL": 4940.0}}}}]}, "electronic_states": {"about": "In r²SCAN. The screening is the energy as a share of the bare nuclei's repulsion. The spin is the excess of electrons with one spin over those with the other, or 2S. Where S² is well over S(S + 1), the determinant mixes several spin states, and its spin needn't be the true ground state's. Other methods' spins are given where their lowest configuration's differs. A dipole is positive if the second atom's end is. The next configuration's energy is over the lowest's, and is given only where one that was run lies within 1 eV. It has to differ in its numbers of σ, π, δ or φ electrons, or of doubly filled orbitals.", "values": [{"distance_Å": 0.4, "screening": 0.0623, "electrons": "43 σ, 50 π, 24 δ, 8 φ", "spin": 3, "S²": 3.76, "highest_filled_level_eV": -4.23, "dipole_D": 0.46, "next_configuration_eV": 0.85, "starts_tried": 23}, {"distance_Å": 0.45, "screening": 0.0488, "electrons": "43 σ, 52 π, 24 δ, 6 φ", "spin": 1, "S²": 1.75, "highest_filled_level_eV": -4.8, "dipole_D": -2.15, "spin_in_other_methods": {"LDA": 3, "PBE0": 3, "ωB97M-V": 3, "Hartree–Fock": 3}, "next_configuration_eV": 0.34, "starts_tried": 20}, {"distance_Å": 0.5, "screening": 0.0388, "electrons": "44 σ, 52 π, 24 δ, 5 φ", "spin": 1, "S²": 0.75, "highest_filled_level_eV": -4.95, "dipole_D": -5.31, "next_configuration_eV": 0.86, "starts_tried": 18}, {"distance_Å": 0.6, "screening": 0.0257, "electrons": "45 σ, 52 π, 24 δ, 4 φ", "spin": 1, "S²": 0.76, "highest_filled_level_eV": -5.72, "dipole_D": -1.62, "starts_tried": 9}, {"distance_Å": 0.7, "screening": 0.0173, "electrons": "45 σ, 52 π, 24 δ, 4 φ", "spin": 1, "S²": 0.76, "highest_filled_level_eV": -5.77, "dipole_D": -1.47, "starts_tried": 7}, {"distance_Å": 0.8, "screening": 0.0116, "electrons": "45 σ, 52 π, 24 δ, 4 φ", "spin": 1, "S²": 0.76, "highest_filled_level_eV": -5.92, "dipole_D": -1.18, "starts_tried": 6}, {"distance_Å": 0.9, "screening": 0.00789, "electrons": "45 σ, 52 π, 24 δ, 4 φ", "spin": 1, "S²": 0.77, "highest_filled_level_eV": -5.91, "dipole_D": -1.2, "next_configuration_eV": 0.96, "starts_tried": 10}, {"distance_Å": 1.0, "screening": 0.0055, "electrons": "45 σ, 52 π, 24 δ, 4 φ", "spin": 1, "S²": 0.84, "highest_filled_level_eV": -5.66, "dipole_D": -1.7, "next_configuration_eV": 0.48, "starts_tried": 14}, {"distance_Å": 1.1, "screening": 0.0039, "electrons": "45 σ, 52 π, 24 δ, 4 φ", "spin": 5, "S²": 8.76, "highest_filled_level_eV": -4.83, "dipole_D": 0.65, "spin_in_other_methods": {"LDA": 3, "PBE0": 3, "ωB97M-V": 3}, "next_configuration_eV": 0.1, "starts_tried": 19}, {"distance_Å": 1.2, "screening": 0.00277, "electrons": "45 σ, 52 π, 24 δ, 4 φ", "spin": 1, "S²": 2.17, "highest_filled_level_eV": -5.26, "dipole_D": -1.23, "spin_in_other_methods": {"Hartree–Fock": 5, "MP2": 5, "CCSD(T)": 5}, "next_configuration_eV": 0.1, "starts_tried": 18}, {"distance_Å": 1.3, "screening": 0.00196, "electrons": "45 σ, 52 π, 24 δ, 4 φ", "spin": 1, "S²": 1.32, "highest_filled_level_eV": -4.68, "dipole_D": -1.34, "next_configuration_eV": 0.52, "starts_tried": 15}, {"distance_Å": 1.4, "screening": 0.00138, "electrons": "45 σ, 52 π, 24 δ, 4 φ", "spin": 1, "S²": 0.84, "highest_filled_level_eV": -4.48, "dipole_D": -0.93, "next_configuration_eV": 0.82, "starts_tried": 14}, {"distance_Å": 1.5, "screening": 0.000964, "electrons": "45 σ, 52 π, 24 δ, 4 φ", "spin": 1, "S²": 0.77, "highest_filled_level_eV": -4.38, "dipole_D": -0.76, "next_configuration_eV": 0.83, "starts_tried": 14}, {"distance_Å": 1.6, "screening": 0.000663, "electrons": "45 σ, 52 π, 24 δ, 4 φ", "spin": 1, "S²": 0.76, "highest_filled_level_eV": -4.33, "dipole_D": -0.83, "next_configuration_eV": 0.76, "starts_tried": 14}, {"distance_Å": 1.8, "screening": 0.000294, "electrons": "45 σ, 52 π, 24 δ, 4 φ", "spin": 1, "S²": 0.75, "highest_filled_level_eV": -4.01, "dipole_D": -0.84, "next_configuration_eV": 0.5, "starts_tried": 14}, {"distance_Å": 2.0, "screening": 0.000112, "electrons": "45 σ, 52 π, 24 δ, 4 φ", "spin": 1, "S²": 0.75, "highest_filled_level_eV": -3.57, "dipole_D": -0.67, "spin_in_other_methods": {"Hartree–Fock": 3}, "next_configuration_eV": 0.02, "starts_tried": 18}, {"distance_Å": 2.2, "screening": 2.07e-05, "electrons": "46 σ, 52 π, 23 δ, 4 φ", "spin": 1, "S²": 0.93, "highest_filled_level_eV": -3.9, "dipole_D": -0.63, "spin_in_other_methods": {"Hartree–Fock": 3}, "next_configuration_eV": 0.19, "starts_tried": 18}, {"distance_Å": 2.4, "screening": -1.56e-05, "electrons": "46 σ, 52 π, 23 δ, 4 φ", "spin": 1, "S²": 1.1, "highest_filled_level_eV": -4.0, "dipole_D": -0.64, "spin_in_other_methods": {"Hartree–Fock": 3}, "next_configuration_eV": 0.1, "starts_tried": 20}, {"distance_Å": 2.6, "screening": -2.65e-05, "electrons": "46 σ, 52 π, 23 δ, 4 φ", "spin": 3, "S²": 3.76, "highest_filled_level_eV": -4.44, "dipole_D": 0.5, "spin_in_other_methods": {"LDA": 1, "PBE0": 1, "ωB97M-V": 1, "MP2": 1, "CCSD(T)": 1}, "next_configuration_eV": 0.04, "starts_tried": 25}]}, "convergence_with_the_basis": [{"distance_Å": 0.6, "r²SCAN_eV": {"double_zeta": 2242.4, "triple_zeta": 2218.3, "quadruple_zeta": 2209.9}, "triple_over_quadruple_in_%": 0.4}, {"distance_Å": 1.0, "r²SCAN_eV": {"double_zeta": 291.0, "triple_zeta": 284.9, "quadruple_zeta": 282.5}, "triple_over_quadruple_in_%": 0.8}, {"distance_Å": 1.5, "r²SCAN_eV": {"double_zeta": 34.15, "triple_zeta": 33.3, "quadruple_zeta": 33.19}, "triple_over_quadruple_in_%": 0.3}, {"distance_Å": 2.0, "r²SCAN_eV": {"double_zeta": 3.002, "triple_zeta": 2.899, "quadruple_zeta": 2.888}, "triple_over_quadruple_in_%": 0.4}], "against_VASP": {"about": "How close VASP's PAW files can come. These are other runs than those above: r²SCAN without spin and with Fermi smearing of 0.3 eV, for the pair and its atoms, so that both codes treat spin and occupations alike. The values are free energies. VASP had its PBE-made files, a cubic box of 11 Å and the stated cutoff. Its error is against PySCF with all electrons, and includes those of its frozen cores, its overlapping spheres, its cutoff and its box, and that of PySCF's basis. The box's reached 3.5% in tests with Cs, at 3 eV. VASP's error is given as a percentage only where the all-electron repulsion is over 3 eV. A null is a run that didn't converge or finish, as VASP's may not where its spheres overlap far.", "values": [{"distance_Å": 1.1, "all_electrons_eV": 183.3, "VASP_eV": {"Rh and Hg at 400 eV": 97.94, "Rh_pv and Hg at 400 eV": 166.8, "Rh_sv_GW and Hg_sv_GW at 900 eV": 206.7}, "error_in_%": {"Rh and Hg at 400 eV": -46.6, "Rh_pv and Hg at 400 eV": -9.0, "Rh_sv_GW and Hg_sv_GW at 900 eV": 12.7}}, {"distance_Å": 1.2, "all_electrons_eV": 119.5, "VASP_eV": {"Rh and Hg at 400 eV": 67.27, "Rh_pv and Hg at 400 eV": 110.0, "Rh_sv_GW and Hg_sv_GW at 900 eV": 131.5}, "error_in_%": {"Rh and Hg at 400 eV": -43.7, "Rh_pv and Hg at 400 eV": -7.9, "Rh_sv_GW and Hg_sv_GW at 900 eV": 10.1}}, {"distance_Å": 1.3, "all_electrons_eV": 77.93, "VASP_eV": {"Rh and Hg at 400 eV": 47.45, "Rh_pv and Hg at 400 eV": 72.8, "Rh_sv_GW and Hg_sv_GW at 900 eV": 83.87}, "error_in_%": {"Rh and Hg at 400 eV": -39.1, "Rh_pv and Hg at 400 eV": -6.6, "Rh_sv_GW and Hg_sv_GW at 900 eV": 7.6}}, {"distance_Å": 1.4, "all_electrons_eV": 50.75, "VASP_eV": {"Rh and Hg at 400 eV": 34.01, "Rh_pv and Hg at 400 eV": 48.33, "Rh_sv_GW and Hg_sv_GW at 900 eV": 53.32}, "error_in_%": {"Rh and Hg at 400 eV": -33.0, "Rh_pv and Hg at 400 eV": -4.8, "Rh_sv_GW and Hg_sv_GW at 900 eV": 5.1}}, {"distance_Å": 1.5, "all_electrons_eV": 32.88, "VASP_eV": {"Rh and Hg at 400 eV": 24.34, "Rh_pv and Hg at 400 eV": 32.09, "Rh_sv_GW and Hg_sv_GW at 900 eV": 33.83}, "error_in_%": {"Rh and Hg at 400 eV": -26.0, "Rh_pv and Hg at 400 eV": -2.4, "Rh_sv_GW and Hg_sv_GW at 900 eV": 2.9}}, {"distance_Å": 1.6, "all_electrons_eV": 21.07, "VASP_eV": {"Rh and Hg at 400 eV": 17.09, "Rh_pv and Hg at 400 eV": 21.14, "Rh_sv_GW and Hg_sv_GW at 900 eV": 21.41}, "error_in_%": {"Rh and Hg at 400 eV": -18.9, "Rh_pv and Hg at 400 eV": 0.4, "Rh_sv_GW and Hg_sv_GW at 900 eV": 1.6}}, {"distance_Å": 1.8, "all_electrons_eV": 8.006, "VASP_eV": {"Rh and Hg at 400 eV": 7.481, "Rh_pv and Hg at 400 eV": 8.462, "Rh_sv_GW and Hg_sv_GW at 900 eV": 8.099}, "error_in_%": {"Rh and Hg at 400 eV": -6.6, "Rh_pv and Hg at 400 eV": 5.7, "Rh_sv_GW and Hg_sv_GW at 900 eV": 1.2}}, {"distance_Å": 2.0, "all_electrons_eV": 2.304, "VASP_eV": {"Rh and Hg at 400 eV": 2.422, "Rh_pv and Hg at 400 eV": 2.604, "Rh_sv_GW and Hg_sv_GW at 900 eV": 2.345}}, {"distance_Å": 2.2, "all_electrons_eV": -0.006, "VASP_eV": {"Rh and Hg at 400 eV": 0.117, "Rh_pv and Hg at 400 eV": 0.141, "Rh_sv_GW and Hg_sv_GW at 900 eV": 0.022}}, {"distance_Å": 2.4, "all_electrons_eV": -0.789, "VASP_eV": {"Rh and Hg at 400 eV": -0.718, "Rh_pv and Hg at 400 eV": -0.714, "Rh_sv_GW and Hg_sv_GW at 900 eV": -0.764}}]}, "run_times": ["a free atom's levels in PySCF, in r²SCAN and then Hartree–Fock, to choose its frozen core, 2 runs (1 atoms): 8 to 23 s each on 16 vCPUs (AMD EPYC).", "all-electron runs of a free atom in PySCF: a search of its configurations in r²SCAN, and then LDA, PBE0, ωB97M-V, Hartree–Fock, MP2 and CCSD(T), 2 runs (1 atoms): 48 to 109 s each on 16 vCPUs (AMD EPYC, Intel Xeon).", "all-electron runs of the pair at each distance in PySCF: a search of its configurations in r²SCAN, and then LDA, PBE0, ωB97M-V, Hartree–Fock, MP2 and CCSD(T) (2 atoms): 8,040 s on 32 vCPUs (AMD EPYC).", "a search of the pair's configurations, in all-electron Hartree–Fock in PySCF (2 atoms): 4,352 s on 32 vCPUs (Intel Xeon).", "all-electron runs of a free atom in PySCF, from each high-spin filling of its s and d orbitals: r²SCAN, LDA, PBE0, ωB97M-V, Hartree–Fock, MP2 and CCSD(T) (1 atoms): 212 s on 16 vCPUs (Intel Xeon).", "all-electron r²SCAN single points without spin in PySCF, of the pair and its atoms (2 atoms): 328 s on 16 vCPUs (AMD EPYC)."]}